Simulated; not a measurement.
{"formula": "PtAuF6", "space_group": "P-1", "property": "a calculation that gave no result", "of": {"calculation": "magnetocrystalline anisotropy", "settings": {"functional": "r2SCAN", "self-consistent": false}}, "method": {"name": "magnetocrystalline anisotropy, for the crystal as relaxed in r²SCAN", "program": "dft"}, "notes": ["The remaining notes are on the crystal's structure and ground state.", "r²SCAN can choose the wrong magnetic order, or give one to a crystal that really has none."], "caution": "The crystal's structure or ground state is in some doubt; see the notes after the results.", "structure": {"cell": {"a": 4.901, "b": 5.062, "c": 5.364, "alpha": 92.19, "beta": 108.13, "gamma": 115.92}, "sites": [["Pt", "1a", 0, 0, 0], ["Au", "1g", 0, 0.5, 0.5], ["F", "2i", 0.1529, 0.7579, 0.2193], ["F", "2i", 0.1948, 0.9346, 0.7536], ["F", "2i", 0.3928, 0.3538, 0.2236]], "relaxed_in": "r²SCAN", "starting_structure": "a calculated one from the Open Quantum Materials Database"}, "ground_state": {"method": "r²SCAN", "program": "dft", "energy_above_hull_meV_per_atom": 8, "magnetic_order": "antiferromagnetic"}, "notes_on_the_results": {"notes": ["The anisotropy is not settled, since second variation couldn't be solved, and self-consistent runs alone aren't made for an order of so low a symmetry. The finest k-mesh has 80 points, with a smearing of 0.05 eV.", "The remaining notes are on the crystal's structure and ground state.", "The crystal's relaxation began in space group R-3 with 8 atoms in the primitive cell, and didn't keep that symmetry.", "The crystal lies 8 meV per atom above another structure of this formula, one built by analogy with a form of CuPtF₆, in space group P-1 too but with its atoms arranged differently.", "Without a U, the gap in r²SCAN of a compound with moments on an open d shell can be several times too narrow."]}, "run_times": {"this_calculation": ["r²SCAN single point with force-theorem magnetic anisotropy, stopped by an error (16 atoms, 80 k-points, spin-polarised): 33 s on 16 vCPUs (AMD EPYC).", "r²SCAN single point (16 atoms, 80 k-points, spin-polarised): 13 s on 16 vCPUs (AMD EPYC).", "pymatgen, Ewald sums of magnetic dipoles: 1 s on 4 vCPUs (AMD EPYC).", "Together these used 12 vCPU-minutes."]}}